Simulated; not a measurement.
{"formula": "Mg11Cu4Zn9", "space_group": "Cmmm", "property": "optical response and colour of a metal", "method": {"name": "r²SCAN", "program": "dft", "known_error": "In our tests on 21 metals, its reflectance near 633 nm missed the measured one by 4 percentage points in the median, but by 19 to 28 in copper, TiN and AuAl₂, and in an earlier test by 38 in VN."}, "notes": ["The spectrum is that of independent particles, without local fields or spin–orbit coupling. The free electrons' damping isn't calculated, but taken as 0.1 eV. The transitions between bands are smeared by 0.1 eV, and their lifetimes, which would smooth peaks and dips, are left out.", "A reflectance is a flat surface's at normal incidence, and the colour is that of its mirror reflection in daylight. They and ε are means over polarisations. The film is free-standing and has that mean ε, and the sunlight is AM1.5G. The sphere is far smaller than the wavelength, and a value for a range is a mean over photon energy.", "The lowest plasmon is taken as the first energy at which ε₁ rises through zero with an ε₂ under 2, or under 5 if that zero is sharp. The strongest peak of energy loss can lie far higher. Over 8 eV ε₁ often grazes zero, so the plasmon can be many eV wide, and another zero could have counted. Its energy hasn't been tested against measurement."], "values": {"unscreened_plasma_energy_of_free_electrons_eV": 5.97, "least_unscreened_plasma_energy_over_polarisations_eV": 5.29, "polarisation_of_plasmon_and_onset": "along c", "lowest_plasmon_eV": 11.55, "interband_onset_eV": null, "reflectance_percent": {"450 nm": 82, "550 nm": 84, "633 nm": 84, "650 nm": 83}, "permittivity_at_633_nm": {"ε1": -30, "ε2": 20}, "interband_ε2": {"0.5 eV": 124, "0.75 eV": 81, "1 eV": 79, "1.25 eV": 50, "1.5 eV": 31, "2 eV": 18, "3 eV": 6.1, "5 eV": 2.0}, "plasmonic_quality_−ε1/ε2_at_633_nm": 1.6, "colour_CIELAB": {"L*": 93, "a*": -1, "b*": 1, "C*": 2}, "sunlight_absorbed_by_an_opaque_piece_percent": 16, "daylight_through_a_10_nm_film_percent": 18, "width_of_hyperbolic_range_eV": 0.0, "absorption_of_a_small_sphere_in_water_um2_per_um3": {"400 to 700 nm": 7.5, "700 to 1350 nm": 1.6}, "mean_interband_ε2_from_800_to_2500_nm": 68}, "structure": {"cell": {"a": 12.938, "b": 19.501, "c": 3.168}, "sites": [["Mg", "2a", 0, 0, 0], ["Mg", "4g", 0.301, 0, 0], ["Mg", "4i", 0, 0.1606, 0], ["Mg", "4i", 0, 0.3696, 0], ["Mg", "8p", 0.2341, 0.1748, 0], ["Cu", "8q", 0.1519, 0.3998, 0.5], ["Zn", "2c", 0.5, 0, 0.5], ["Zn", "8q", 0.1028, 0.2669, 0.5], ["Zn", "8q", 0.1481, 0.0698, 0.5]], "relaxed_in": "r²SCAN", "starting_structure": "a calculated one from the Alexandria database"}, "ground_state": {"method": "r²SCAN", "program": "dft", "energy_above_hull_meV_per_atom": 96, "magnetic_order": "none"}, "notes_on_the_results": {"notes": ["The free electrons' plasma energy is 5.97 eV (5.5 along a, 5.3 along b and 6.9 along c). The plasmon is given for light polarised along c, where the crystal conducts best. With the transitions between bands, the lowest plasmon lies at 11.55 eV, where that polarisation's ε₁ rises through zero and ε₂, with the free electrons' part, is 0.55.", "For light polarised along c, the ε₂ of the transitions between bands is already over 1 at 0.3 eV, the lowest energy that is looked at, so no onset is given. A clear window, in which it stays under 1 just above the plasmon, is looked for only where the plasmon lies under 5 eV.", "At 633 nm, depending on the polarisation, it reflects 80% along a, 83% along b and 88% along c, a contrast of 8 points.", "The absorption of a small sphere of it in water has no strong, clear peak between 0.5 and 5 eV, but rises to 176 μm² per μm³ by 5 eV. The sphere's plasmon needs ε₁ near −3.5 and a small ε₂."]}, "run_times": {"this_property": ["r²SCAN single point with independent-particle optics (24 atoms, 168 k-points, 84-point k-mesh for the optics, 269 bands, k·p interpolation between the k-points): 2.1 min on 16 vCPUs (Intel Xeon)."]}}